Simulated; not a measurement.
{"material": "amorphous Hf₀.₉Zr₀.₁O₂ on 4H-SiC", "family": "amorphous insulators on GaN and silicon carbide", "design": {"channel": "4H-SiC", "host": "Hf", "guest": "Zr", "share": 0.1, "nitrogen": 0}, "what": "one cell of amorphous Hf₀.₉Zr₀.₁O₂", "formula": "Hf30Zr3O66", "method": "Quenched from the melt with the learned potential PET-MAD, which also gave the vibrations, and relaxed with its cell in r²SCAN (our DFT code). The gap with vibrations is from one snapshot, so its difference from the gap at rest is noisy. A gap is at Γ. It passes over one filled level for every 20 anions, and up to as many empty ones that are spread over fewer than ten atoms. The optical permittivity is from r²SCAN in VASP.", "check_against_measurements": {"summary": "Barriers for holes were compared with 18 photoemission values from three groups, mostly of simple oxides on GaN. A change of insulator within one group's values was 0.63 eV off, against 1.03 eV for predicting no change, but among the metal oxides alone it was hardly better than predicting no change. Barriers for electrons failed the same check (1.6 eV off, no better than no change), and oxynitrides, the interface's own dipole and the other properties are unchecked.", "properties": {"barrier for holes": {"bar": "missed, with an error in a change of 0.63 eV, where 0.5 was allowed and predicting no change gives 1.03", "least_change_taken_as_resolved": "0.65 eV"}}, "failed": {"barrier for electrons": "an error in a change of 1.63 eV, against a bar of 0.50 and 1.60 for predicting no change"}}, "known_limit": "Against 12 measured cases on GaN and SiC, ten of this method's conduction edges were within about 0.8 eV, as often high as low. MgO's was about 3 eV too low, and that of an oxide of Al and Ti 1.5 eV too high. So a change in the barrier for electrons between insulators was no better than predicting none.", "caveats": ["By our own rule, a cell is partly crystallised if its cations' strongest Bragg peak is over half a perfect crystal's. Glassy ones have 0.15 to 0.4 of it, and some lie between.", "The hybrid's gaps of these glasses can miss those of real films by about 2 eV either way. Silica's is 9.9 eV against a measured 8.9 (Afanas'ev and Stesmans, 2000), and MgO's barriers on GaN are 2.3 eV for holes and 0.1 for electrons, against a measured 1.2 and 2.8 (Supardan and colleagues, 2019)."], "quench_ps": 13.8, "partly_crystallised": false, "density_g_cm3": 8.628, "optical_permittivity_zz": 4.09, "gap_ev": {"r2scan": 4.395, "hse06": 5.478, "dielectric_dependent_pbe0": 6.193, "dielectric_dependent_pbe0_with_vibrations": 5.878}, "cations": {"Hf": {"anions_around": 6.533, "median_bond_angstrom": 2.118}, "Zr": {"anions_around": 5.667, "median_bond_angstrom": 2.062}}, "largest_force_left_ev_angstrom": 0.048, "structure_from_learned_potential": {"lattice_angstrom": [[10.892, 0.0, 0.0], [0.0, 10.892, 0.0], [0.0, 0.0, 10.892]], "sites_fractional": [["Hf", 0.4584, 0.4424, 0.1987], ["Hf", 0.4303, 0.786, 0.1984], ["Hf", 0.6202, 0.0428, 0.767], ["Hf", 0.6403, 0.9312, 0.0473], ["Hf", 0.4189, 0.4347, 0.543], ["O", 0.7277, 0.0536, 0.3569], ["O", 0.1604, 0.5353, 0.2253], ["Hf", 0.9494, 0.5551, 0.2594], ["O", 0.762, 0.2939, 0.3651], ["O", 0.0623, 0.087, 0.3629], ["O", 0.1965, 0.1066, 0.8003], ["O", 0.0299, 0.9088, 0.2143], ["O", 0.3607, 0.4658, 0.3623], ["Hf", 0.5969, 0.7736, 0.5117], ["O", 0.6132, 0.6839, 0.841], ["O", 0.7374, 0.6747, 0.6314], ["O", 0.4837, 0.741, 0.3636], ["O", 0.3439, 0.6244, 0.8992], ["Zr", 0.141, 0.3776, 0.1276], ["O", 0.3755, 0.6108, 0.1534], ["O", 0.3157, 0.2715, 0.5708], ["O", 0.2093, 0.231, 0.2324], ["Hf", 0.9323, 0.2324, 0.3639], ["O", 0.3255, 0.8248, 0.0214], ["Hf", 0.2063, 0.9408, 0.9224], ["O", 0.5615, 0.5617, 0.5282], ["Hf", 0.7823, 0.7997, 0.7773], ["Hf", 0.2044, 0.6638, 0.0667], ["O", 0.5186, 0.2632, 0.15], ["O", 0.0261, 0.9991, 0.9959], ["O", 0.7456, 0.4082, 0.6205], ["O", 0.4443, 0.0582, 0.6973], ["O", 0.4148, 0.1583, 0.3587], ["O", 0.6678, 0.897, 0.6691], ["O", 0.8373, 0.5621, 0.4099], ["Hf", 0.3506, 0.4431, 0.9115], ["Hf", 0.8516, 0.9298, 0.3218], ["O", 0.2528, 0.7855, 0.4888], ["O", 0.4479, 0.2635, 0.8866], ["O", 0.6845, 0.2096, 0.8247], ["Hf", 0.8217, 0.2485, 0.6782], ["O", 0.9273, 0.8169, 0.6826], ["O", 0.6713, 0.1382, 0.6092], ["O", 0.7974, 0.8875, 0.1475], ["Hf", 0.4403, 0.7693, 0.847], ["Hf", 0.9523, 0.8234, 0.0472], ["Hf", 0.5902, 0.1289, 0.4465], ["O", 0.2562, 0.0106, 0.2672], ["Hf", 0.2462, 0.6174, 0.3804], ["O", 0.1077, 0.7837, 0.9478], ["O", 0.7557, 0.8039, 0.4183], ["Hf", 0.1001, 0.0783, 0.162], ["O", 0.4632, 0.7614, 0.6562], ["O", 0.0217, 0.6838, 0.1385], ["O", 0.5254, 0.9321, 0.8975], ["O", 0.9146, 0.1604, 0.8269], ["O", 0.7067, 0.464, 0.878], ["Hf", 0.9099, 0.7026, 0.5364], ["Hf", 0.2299, 0.1811, 0.4197], ["O", 0.3217, 0.3636, 0.0789], ["O", 0.533, 0.4717, 0.0205], ["O", 0.4645, 0.4506, 0.7295], ["O", 0.7985, 0.3066, 0.0339], ["O", 0.2314, 0.0224, 0.5169], ["O", 0.9796, 0.3774, 0.2384], ["Hf", 0.1532, 0.9001, 0.3769], ["Zr", 0.6404, 0.5288, 0.7185], ["Hf", 0.0882, 0.4566, 0.5804], ["O", 0.4954, 0.9693, 0.1671], ["O", 0.6705, 0.1115, 0.0458], ["O", 0.5489, 0.3185, 0.4777], ["O", 0.0924, 0.3175, 0.4498], ["O", 0.51, 0.9511, 0.4899], ["O", 0.2954, 0.8751, 0.7742], ["O", 0.2559, 0.5315, 0.5615], ["O", 0.0546, 0.2421, 0.0222], ["O", 0.6089, 0.4977, 0.2714], ["O", 0.2615, 0.0725, 0.0438], ["Hf", 0.6891, 0.4459, 0.4245], ["Hf", 0.3563, 0.9068, 0.5957], ["Hf", 0.3917, 0.1258, 0.1756], ["Zr", 0.3476, 0.2061, 0.7454], ["O", 0.9802, 0.5777, 0.6463], ["O", 0.2383, 0.7659, 0.256], ["O", 0.0011, 0.3391, 0.7016], ["O", 0.0658, 0.5983, 0.426], ["O", 0.5802, 0.7483, 0.0834], ["O", 0.2306, 0.3519, 0.7997], ["Hf", 0.6243, 0.2994, 0.9822], ["Hf", 0.6905, 0.5998, 0.015], ["O", 0.8089, 0.5683, 0.1439], ["Hf", 0.8534, 0.1423, 0.0095], ["O", 0.9848, 0.8465, 0.435], ["Hf", 0.0773, 0.2425, 0.8382], ["O", 0.9154, 0.1275, 0.1911], ["O", 0.7639, 0.9576, 0.8919], ["O", 0.8276, 0.7231, 0.9475], ["O", 0.9009, 0.1799, 0.5359], ["O", 0.1643, 0.5003, 0.9848]]}, "structure_after_r2scan": {"lattice_angstrom": [[10.897, -0.238, -0.094], [-0.238, 11.037, -0.01], [-0.094, -0.01, 10.703]], "sites_fractional": [["Hf", 0.4552, 0.4417, 0.2008], ["Hf", 0.4276, 0.7825, 0.1971], ["Hf", 0.62, 0.0427, 0.7572], ["Hf", 0.6384, 0.9331, 0.0482], ["Hf", 0.4185, 0.4351, 0.5448], ["O", 0.7615, 0.0715, 0.3625], ["O", 0.1582, 0.536, 0.2235], ["Hf", 0.9558, 0.5527, 0.2618], ["O", 0.748, 0.2992, 0.3641], ["O", 0.0512, 0.0838, 0.3651], ["O", 0.1959, 0.1025, 0.7989], ["O", 0.0276, 0.9076, 0.2141], ["O", 0.3573, 0.4621, 0.3616], ["Hf", 0.5872, 0.7753, 0.5081], ["O", 0.6107, 0.6846, 0.841], ["O", 0.7464, 0.6785, 0.6351], ["O", 0.4526, 0.7184, 0.3704], ["O", 0.3384, 0.6191, 0.8971], ["Zr", 0.1389, 0.3747, 0.1311], ["O", 0.3698, 0.6081, 0.1545], ["O", 0.3239, 0.2675, 0.5694], ["O", 0.2095, 0.2307, 0.2332], ["Hf", 0.9215, 0.2233, 0.3596], ["O", 0.327, 0.8185, 0.0208], ["Hf", 0.2063, 0.9358, 0.9197], ["O", 0.5655, 0.5639, 0.5302], ["Hf", 0.7812, 0.8083, 0.7782], ["Hf", 0.1995, 0.6572, 0.0608], ["O", 0.5187, 0.2663, 0.1571], ["O", 0.0298, 0.9918, 0.9898], ["O", 0.7473, 0.4178, 0.622], ["O", 0.4431, 0.0548, 0.6975], ["O", 0.4254, 0.1525, 0.3634], ["O", 0.673, 0.9017, 0.6611], ["O", 0.8428, 0.5717, 0.4129], ["Hf", 0.3531, 0.4418, 0.9099], ["Hf", 0.8515, 0.927, 0.3233], ["O", 0.2413, 0.7825, 0.4908], ["O", 0.4519, 0.2626, 0.8883], ["O", 0.6879, 0.207, 0.8275], ["Hf", 0.8218, 0.2626, 0.6831], ["O", 0.9338, 0.8214, 0.6947], ["O", 0.6632, 0.1497, 0.6016], ["O", 0.7981, 0.8919, 0.1429], ["Hf", 0.4371, 0.7654, 0.8464], ["Hf", 0.9552, 0.8214, 0.0501], ["Hf", 0.6132, 0.1667, 0.4265], ["O", 0.2497, 0.0186, 0.2734], ["Hf", 0.2591, 0.6214, 0.3771], ["O", 0.1054, 0.7794, 0.9468], ["O", 0.7319, 0.8126, 0.3998], ["Hf", 0.0987, 0.0781, 0.1572], ["O", 0.4588, 0.7595, 0.6573], ["O", 0.0213, 0.6812, 0.1388], ["O", 0.5285, 0.9279, 0.8924], ["O", 0.9152, 0.1582, 0.8186], ["O", 0.706, 0.4677, 0.8853], ["Hf", 0.9226, 0.6969, 0.5543], ["Hf", 0.2265, 0.1767, 0.4207], ["O", 0.3192, 0.3648, 0.0784], ["O", 0.5306, 0.4723, 0.0221], ["O", 0.4684, 0.4515, 0.7329], ["O", 0.8031, 0.3033, 0.0296], ["O", 0.228, 0.0175, 0.518], ["O", 0.9759, 0.3745, 0.2443], ["Hf", 0.1491, 0.8956, 0.3762], ["Zr", 0.6436, 0.5335, 0.723], ["Hf", 0.0961, 0.4583, 0.5794], ["O", 0.4948, 0.9657, 0.1724], ["O", 0.6629, 0.1131, 0.0502], ["O", 0.5491, 0.3333, 0.4698], ["O", 0.0977, 0.3097, 0.4555], ["O", 0.4991, 0.9307, 0.4837], ["O", 0.2948, 0.8696, 0.7749], ["O", 0.2652, 0.5327, 0.5645], ["O", 0.0615, 0.236, 0.0178], ["O", 0.608, 0.5118, 0.269], ["O", 0.2655, 0.0652, 0.0448], ["Hf", 0.6897, 0.4614, 0.4235], ["Hf", 0.3534, 0.9028, 0.5931], ["Hf", 0.3961, 0.1182, 0.1806], ["Zr", 0.3506, 0.1992, 0.7451], ["O", 0.0018, 0.582, 0.6591], ["O", 0.2362, 0.7685, 0.2518], ["O", 0.0012, 0.348, 0.7089], ["O", 0.0734, 0.5872, 0.4295], ["O", 0.5781, 0.7501, 0.0873], ["O", 0.237, 0.345, 0.7929], ["Hf", 0.6255, 0.2999, 0.9863], ["Hf", 0.6871, 0.6037, 0.0225], ["O", 0.8101, 0.5639, 0.1453], ["Hf", 0.8471, 0.1403, 0.9989], ["O", 0.9797, 0.8351, 0.4341], ["Hf", 0.0809, 0.2381, 0.8333], ["O", 0.919, 0.1268, 0.1781], ["O", 0.7618, 0.9665, 0.8926], ["O", 0.8216, 0.728, 0.9494], ["O", 0.8945, 0.1977, 0.5388], ["O", 0.1585, 0.4912, 0.9825]]}, "run_times": ["r²SCAN and HSE06 on the channel's crystal in our DFT code (8 atoms): 8 s on 16 vCPUs (Intel Xeon).", "melt, quench and vibrations of the glass with PET-MAD, 6 runs (99 atoms): 1,699 to 2,197 s each on 4 vCPUs (AMD EPYC).", "r²SCAN relaxation of the glass in our DFT code, 6 runs (99 atoms): 256 to 1,039 s each on 16 vCPUs (AMD EPYC, Intel Xeon).", "levels of the glass in our DFT code, once with HSE06 and twice with dielectric-dependent PBE0, 6 runs (99 atoms): 452 to 1,726 s each on 16 vCPUs (AMD EPYC, Intel Xeon).", "melt and quench of the insulator on the channel with PET-MAD, 10 runs (273 atoms): 716 to 1,701 s each on 16 vCPUs (AMD EPYC, Intel Xeon).", "r²SCAN relaxation of the stack in our DFT code, 10 runs (369 atoms): 267 to 666 s each on 16 vCPUs (AMD EPYC, Intel Xeon)."]}